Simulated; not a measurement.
{"property": "energy of a planar fault", "host": "BN", "host_structure": "wurtzite", "fault": "extrinsic stacking fault on (0 0 0 1)", "series": ["The extrinsic stacking fault on (0 0 0 1) in wurtzite crystals", "Planar faults in wurtzite BN"], "definition": "The energy is the excess over the perfect crystal, for each unit of the fault's area. A negative energy means that the faulted crystal lies below the perfect one.", "method": "r²SCAN, with plane waves and PAW, in a periodic cell of 50 atoms with no vacuum, and one fault in its 53 Å. The stacking defines the structure, so none was searched for. The atoms and the cell relaxed along the normal, keeping the threefold symmetry. The plane waves faded out smoothly about a cutoff of 510 eV, with Gaussian smearing of 0.01 eV, and energies are taken to zero width. It was relaxed on 11×11×1 k-points, and its energy is on 18×18×1. The DFT code's search for lower electronic states ran on each final structure, and included magnetic ones. HSE06, PBEsol and LDA repeated it as single points on r²SCAN's structures, at 480, 480 and 480 eV. The structures were scaled by 0.999 for PBEsol and 0.992 for LDA, which brings the pure host to that functional's own volume. HSE06 took the coarser mesh, and its energies add r²SCAN's change from that to the finer one. TASK gave band edges alone. There is no spin–orbit coupling, and no vibration or temperature. Neighbours are listed out to 1.90 Å, or to 1.22 times the nearest one's distance if that is more.", "known_errors": "Against measured intrinsic, I2 and single Shockley faults in 20 semiconductors, the median error was 10% (6 mJ/m²) in r²SCAN, 11% in HSE06, 18% in PBEsol and 29% in LDA. r²SCAN missed by a factor of 1.7 to 4.6 in ZnO, where it was low, and in GaN, InN, BeO, ZnS and ZnSe, where it was high. Other stackings' energies weren't checked. Cells half as long again moved 14 faults' energies by 1.2 mJ/m² (0.5%) on average, and at most by 9 (2.5%).", "fault_energy_mJ_per_m2": {"r2SCAN": -345, "HSE06": -345, "PBEsol": -307, "LDA": -330}, "agreement": "The methods agree on the sign. They span 38, or 11% of their mean size.", "band_edges": {"about": "These are one-electron levels of the repeated cell, with no exciton. Each shift is from the perfect crystal's edge, aligned by the atoms' potentials midway between faults, and a narrowing over the gap means that the bands overlap. r²SCAN looked for the edges at the crystal's valleys and along lines of the plane's zone, and the other functionals took its best k-points, which are in the cell's first two reciprocal vectors. A share is a level's within 7 Å of a fault's middle, where 24% of the atoms lie. A level that the fault binds weakly or repels depends on the faults' spacing, and on the field that their steps of potential leave between them. A shift away from the gap comes from the repetition, and a lone fault has none. Against 12 measured falls of an exciton's energy at stacking faults, HSE06's narrowing had a median error of 23% (0.03 eV). It was within 15% for six of seven faults in 4H-SiC and 78% too large for the (4,1) fault, and 31 to 52% too small in GaN, ZnO and GaAs. Other boundaries' levels weren't checked. Cells half as long again moved five narrowings by 0.02 eV (14%) on average, and more than doubled 3C-SiC's, which is polar.", "HSE06": {"perfect_gap_eV": 6.521, "narrowing_eV": 0.226, "last_filled_level": {"shift_eV": 0.005, "share_near_a_fault": 0.1, "k_in_the_plane": [0.0, 0.0]}, "first_empty_level": {"shift_eV": -0.221, "share_near_a_fault": 0.98, "k_in_the_plane": [0.5, 0.0]}}, "r2SCAN": {"perfect_gap_eV": 5.735, "narrowing_eV": 0.246, "last_filled_level": {"shift_eV": 0.005, "share_near_a_fault": 0.1, "k_in_the_plane": [0.0, 0.0]}, "first_empty_level": {"shift_eV": -0.241, "share_near_a_fault": 0.98, "k_in_the_plane": [0.5, 0.0]}}, "TASK": {"perfect_gap_eV": 6.301, "narrowing_eV": 0.34, "last_filled_level": {"shift_eV": 0.012, "share_near_a_fault": 0.11, "k_in_the_plane": [0.0, 0.0]}, "first_empty_level": {"shift_eV": -0.328, "share_near_a_fault": 0.98, "k_in_the_plane": [0.5, 0.0]}}, "agreement_on_the_narrowing": "The methods agree on the sign. They span 0.114, or 42% of their mean size."}, "rise_in_an_electron's_potential_energy_across_the_fault_towards_the_cation_face_eV": {"r2SCAN": -0.12, "HSE06": -0.124, "PBEsol": -0.124, "LDA": -0.113}, "at_the_fault_r2SCAN": {"energy_for_each_cell_of_the_plane_meV": -120.6, "area_of_that_cell_ang2": 5.6, "on_the_coarser_mesh_mJ_per_m2": -345, "expansion_along_the_normal_ang": -0.056, "before_relaxing_mJ_per_m2": -320, "layers_by_cubic_or_hexagonal_stacking": "hhhhhhhhhhhccchhhhhhhhhhh", "nearest_inequivalent_atoms": [{"element": "B", "height_ang": -4.97, "stacking": "hexagonal", "neighbours_ang": "3 N at 1.561, 1 N at 1.576", "bader_charge_e": 2.26}, {"element": "N", "height_ang": -3.39, "stacking": "hexagonal", "neighbours_ang": "3 B at 1.559, 1 B at 1.576", "bader_charge_e": -2.26}, {"element": "B", "height_ang": -2.87, "stacking": "cubic", "neighbours_ang": "3 N at 1.559, 1 N at 1.564", "bader_charge_e": 2.27}, {"element": "N", "height_ang": -1.3, "stacking": "cubic", "neighbours_ang": "3 B at 1.558, 1 B at 1.564", "bader_charge_e": -2.27}, {"element": "B", "height_ang": -0.78, "stacking": "cubic", "neighbours_ang": "3 N at 1.558, 1 N at 1.565", "bader_charge_e": 2.26}, {"element": "N", "height_ang": 0.78, "stacking": "cubic", "neighbours_ang": "3 B at 1.558, 1 B at 1.565", "bader_charge_e": -2.26}, {"element": "B", "height_ang": 1.3, "stacking": "cubic", "neighbours_ang": "3 N at 1.558, 1 N at 1.565", "bader_charge_e": 2.27}, {"element": "N", "height_ang": 2.87, "stacking": "cubic", "neighbours_ang": "3 B at 1.560, 1 B at 1.565", "bader_charge_e": -2.27}, {"element": "B", "height_ang": 3.39, "stacking": "hexagonal", "neighbours_ang": "3 N at 1.560, 1 N at 1.577", "bader_charge_e": 2.26}, {"element": "N", "height_ang": 4.97, "stacking": "hexagonal", "neighbours_ang": "3 B at 1.561, 1 B at 1.577", "bader_charge_e": -2.26}]}, "perfect_crystal_r2SCAN": {"space_group": "P6_3mc (186)", "unstrained_cell_to_which_the_indices_refer": {"a_ang": 2.544, "b_ang": 2.544, "c_ang": 4.208, "alpha": 90.0, "beta": 90.0, "gamma": 120.0}, "bulk_modulus_at_fixed_shape_and_sites_GPa": 391, "unstrained_gap_eV": 5.74, "atoms": [{"element": "N", "neighbours_ang": "3 B at 1.561, 1 B at 1.576", "bader_charge_e": -2.26}, {"element": "B", "neighbours_ang": "3 N at 1.561, 1 N at 1.576", "bader_charge_e": 2.26}]}, "structure_r2SCAN": {"space_group": "P3m1 (156)", "cell_ang": [[2.544, 0.0, 0.0], [1.272, 2.203, 0.0], [0.0, 0.0, 52.542]], "atoms_ang": ["B 0.000 0.000 0.028", "N 0.000 0.000 1.604", "B 1.272 0.734 2.132", "N 1.272 0.734 3.708", "B 0.000 0.000 4.236", "N 0.000 0.000 5.812", "B 1.272 0.734 6.340", "N 1.272 0.734 7.916", "B 0.000 0.000 8.444", "N 0.000 0.000 10.020", "B 1.272 0.734 10.548", "N 1.272 0.734 12.124", "B 0.000 0.000 12.652", "N 0.000 0.000 14.228", "B 1.272 0.734 14.756", "N 1.272 0.734 16.332", "B 0.000 0.000 16.860", "N 0.000 0.000 18.436", "B 1.272 0.734 18.963", "N 1.272 0.734 20.539", "B 0.000 0.000 21.067", "N 0.000 0.000 22.644", "B 1.272 0.734 23.167", "N 1.272 0.734 24.731", "B 2.544 1.469 25.251", "N 2.544 1.469 26.817", "B 0.000 0.000 27.337", "N 0.000 0.000 28.902", "B 1.272 0.734 29.426", "N 1.272 0.734 31.004", "B 0.000 0.000 31.531", "N 0.000 0.000 33.107", "B 1.272 0.734 33.635", "N 1.272 0.734 35.211", "B 0.000 0.000 35.739", "N 0.000 0.000 37.315", "B 1.272 0.734 37.843", "N 1.272 0.734 39.419", "B 0.000 0.000 39.947", "N 0.000 0.000 41.523", "B 1.272 0.734 42.051", "N 1.272 0.734 43.627", "B 0.000 0.000 44.155", "N 0.000 0.000 45.731", "B 1.272 0.734 46.258", "N 1.272 0.734 47.834", "B 0.000 0.000 48.362", "N 0.000 0.000 49.938", "B 1.272 0.734 50.466", "N 1.272 0.734 52.042"]}, "run_times": ["r²SCAN relaxation of the perfect crystal, in the DFT code (4 atoms): 9 s on 8 vCPUs (AMD EPYC).", "r²SCAN relaxation of a fault, with single points of it and of the perfect crystal, in the DFT code (50 atoms): 121 s on 16 vCPUs (AMD EPYC).", "HSE06 single points on r²SCAN's structures, in the DFT code (50 atoms): 976 s on 16 vCPUs (Intel Xeon).", "PBEsol search for the perfect crystal's volume, in the DFT code (4 atoms): 8 s on 8 vCPUs (Intel Xeon).", "PBEsol single points on r²SCAN's structures, in the DFT code (50 atoms): 57 s on 16 vCPUs (Intel Xeon).", "LDA search for the perfect crystal's volume, in the DFT code (4 atoms): 10 s on 8 vCPUs (Intel Xeon).", "LDA single points on r²SCAN's structures, in the DFT code (50 atoms): 51 s on 16 vCPUs (Intel Xeon).", "TASK single points on r²SCAN's structures, in the DFT code (50 atoms): 94 s on 16 vCPUs (Intel Xeon)."]}